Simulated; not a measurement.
{"formula": "Tm3B5O12", "space_group": "Pmna", "property": "point defect", "of": {"defect": "interstitial O"}, "method": {"name": "HSE06 supercell at one k-point, with the atoms held where r²SCAN left them after a search in PBEsol, and corrected for its size", "program": "VASP 6.6.1, with our DFT code for the band gap and the permittivities, and pydefect 0.10.1 for the correction", "known_error": "This sort of defect wasn't checked systematically, but donors' levels deeper than 0.1 eV were 0.3 eV from measured ones on average, and anion vacancies' 0.5 eV."}, "notes": ["Charges from +2 to −2 were calculated, in a supercell of 160 atoms whose images lie 9.1 Å apart. There, at one mean-value k-point, away from Γ, VASP relaxed 17 defect structures with PBEsol, and then, with r²SCAN, the best at each charge that the defect held. A relaxation stops, often at its first step in the second functional, once it is predicted to gain under 4 meV more in the first or 8 meV in the second, and that gain is counted. One that runs out of steps may have up to 50 meV left. The size correction (after Kumagai and Oba) uses a static permittivity of 9.5 to 9.9 by axis.", "Each charge's spin was chosen in PBEsol, at a k-point that splits degenerate levels, so a higher one may be the true one. Only its likeliest places were calculated, so a lower one may have been missed. Only the nearest neighbours are listed, so longer bonds may be left out.", "The remaining notes are on the crystal's structure and ground state.", "The measured crystal that matches it was made under high pressure, and may be only metastable at normal pressure.", "Tm is calculated as trivalent, with its 4f electrons held in the core, so their moment and levels are left out. Its PAW file is pslibrary's, regenerated with an added f projector that was set by agreement with VASP.", "The gap in r²SCAN is usually too narrow, but the 4f levels that are left out, above all Pr's and Tb's, can really lie inside a wide gap, and make the real one narrower still."], "caution": "Some of these results are doubtful; see the notes after them.", "values": {"host_band_gap_eV": 7.17, "stable_charges": [2, 1, 0, -1, -2], "transition_levels": [{"charges": "+2/+1", "above_valence_band_eV": 0.86, "below_conduction_band_eV": 6.31}, {"charges": "+1/0", "above_valence_band_eV": 0.92, "below_conduction_band_eV": 6.25}, {"charges": "0/-1", "above_valence_band_eV": 3.7, "below_conduction_band_eV": 3.47}, {"charges": "-1/-2", "above_valence_band_eV": 4.01, "below_conduction_band_eV": 3.16}]}, "structure": {"cell": {"a": 12.738, "b": 4.569, "c": 12.42}, "sites": [["Tm", "4e", 0.1323, 0, 0], ["Tm", "8i", 0.1354, -0.0019, 0.3065], ["B", "4f", 0.3384, 0.5, 0], ["B", "4h", 0, 0.4567, 0.6263], ["B", "4h", 0, 0.4626, 0.8506], ["B", "8i", 0.2019, 0.4678, 0.1509], ["O", "4g", 0.25, 0.3402, 0.25], ["O", "4h", 0, 0.2417, 0.9301], ["O", "4h", 0, 0.2399, 0.3602], ["O", "4h", 0, 0.3034, 0.7386], ["O", "8i", 0.095, 0.3392, 0.1452], ["O", "8i", 0.0959, 0.3346, 0.5743], ["O", "8i", 0.2042, 0.2212, 0.8483], ["O", "8i", 0.2332, 0.3085, 0.4356]], "relaxed_in": "r²SCAN", "starting_structure": "a measured one from the Crystallography Open Database"}, "ground_state": {"method": "r²SCAN", "program": "our DFT code", "energy_above_hull_meV_per_atom": 5, "magnetic_order_without_4f_moments": "none"}, "notes_on_the_results": {"notes": ["VASP then ran HSE06 on five of the defect's structures and on the perfect cell, with the atoms held. Those are the states that were stable in r²SCAN or might become so, and the hybrid hasn't tested any other charge. The valence-band top is the perfect cell's highest level, moved by r²SCAN's step from its k-point to the true top, and the gap of 7.2 eV is HSE06's by our DFT code. The 4f electrons of Tm are held in the core, so any band edge, level or trapping that they would bring is left out.", "As the Fermi level rises through the gap, the defect's charge goes from +2 to +1, then 0, then −1, then −2. (+2/+1) lies 0.86 eV above the valence-band top and 6.31 eV below the conduction-band bottom. (+1/0) lies 0.92 eV above the valence-band top and 6.25 eV below the conduction-band bottom. (0/−1) lies 3.70 eV above the valence-band top and 3.47 eV below the conduction-band bottom. (−1/−2) lies 4.01 eV above the valence-band top and 3.16 eV below the conduction-band bottom.", "Counting from the valence-band top, the study from r²SCAN's energies, in the same gap, has (+2/+1) at 0.67 eV; (+1/0) at 1.05 eV; (0/−1) at 3.49 eV; (−1/−2) at 4.00 eV.", "At a charge of −2, it has 2 Tm at 1.98 Å and 2 O at 2.36 Å. At a charge of −1, with one unpaired electron and 73% of the atoms' spin on one O, it has 4 O at 2.13 to 2.45 Å, 2 Tm at 2.15 Å and 2 B at 2.55 Å. At a charge of 0, it has 1 O at 1.45 Å. At a charge of +1, with one unpaired electron and 80% of the atoms' spin on two O, it has 1 O at 1.36 Å. At a charge of +2, it has 2 O at 1.44 Å.", "At a charge of +1, HSE06 leaves a force of 1.7 eV/Å, net of any in the perfect cell, on an atom, so that state might gain up to some tenths of an eV by relaxing.", "The charge +1 is stable by only 0.03 eV, which is within this method's error, so it may not be stable at all. In the study in r²SCAN, the last hole at a charge of +2 and +1 is bound hardly more deeply, if at all, than one that traps itself in the perfect crystal, which gains 1.05 eV with its self-interaction avoided. So it may belong or pass to the host, and those charges may not be stable. HSE06 often makes so wide a gap too narrow, by a few tenths of an eV or, in the widest, by over 2 eV, so levels may lie further from one edge or both than is given, and one just inside the true gap may be missed."]}, "run_times": {"this_property": ["Our DFT code, r²SCAN single point (80 atoms, 12 k-points): 53 s on 16 vCPUs (Intel Xeon).", "Our DFT code, HSE06 single point with band energies (80 atoms, 8 k-points, bands at 2 k-points): 10 min on 32 vCPUs (Intel Xeon).", "Our DFT code, r²SCAN single point with band energies (80 atoms, 32 k-points, bands at 4 k-points): 40 s on 16 vCPUs (Intel Xeon).", "Our DFT code, r²SCAN DFPT Γ-point phonons, permittivity and Born charges with their ground state (80 atoms, 12 k-points): 76 min on 16 vCPUs (Intel Xeon).", "pydefect, finite-size charge corrections, 19 runs: 3 to 5 s each on 4 vCPUs (AMD EPYC), summing to 68 s.", "Its runs, timed or not, include those on the perfect crystal, and the semilocal search for the defect's structures."]}}